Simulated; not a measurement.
{"formula": "K2LiPuCl5", "space_group": "Cmc2_1", "property": "relaxed structure and formation energy", "method": {"name": "r²SCAN+U (U = 1 eV on Pu)", "program": "dft", "known_error": "On 18 oxides and halides of Np and Pu in our tests, each left out of the fit of its elements' energies, it missed measured formation enthalpies by 0.04 eV per atom on average, but, partly against estimated enthalpies, it put some halides 0.05 to 0.27 too low."}, "notes": ["A learned potential took the relaxation's first steps, and DFT finished it. No distortion of lower symmetry was looked for, except any that an order of spins or orbitals brings, so the crystal may be unstable against one.", "The values with spin–orbit coupling rest on a further run, with no atom moved and the spins started along c. All the others leave it out.", "The hull is built from a list of measured and predicted phases of these elements, in the same method. Most of those were relaxed by a learned potential and then loosely by DFT, which in a few left the potential's cell as it was.", "The energies of the metals with a U, and of O₂, F₂ and Cl₂, each have a shift that is fitted to measured formation enthalpies.", "The density takes Pu's mass number as 244.", "A label such as K1 counts that element's sites, in the structure's order.", "The formation energy is relative to bcc K, bcc Li, Pu's fitted energy and Cl₂'s fitted energy.", "Our list of phases has no other structure of this formula, so none was compared.", "In our tests, r²SCAN+U put plutonium's dihalides, Pu₂Cl₅ and Pu₂Br₅ 40 to 110 meV per atom below mixtures of the metal and the trihalide. That is doubtful, since a study of the phase diagram of Pu and PuCl₃ found no lower chloride (Los Alamos report LADC-5728).", "The moments on plutonium are the spins alone, without the orbital moment, which opposes the spin and is usually as large or larger. The real moments on plutonium, and their order, may be quite different, or they may vanish. With five 5f electrons plutonium's real moment is about 1 μB at most, and with six it is zero, so a larger spin here doesn't mean a larger real moment.", "Plutonium has no stable isotope, so this crystal is radioactive.", "Its two gaps alone don't show whether spin–orbit coupling has inverted the bands.", "The formation energy isn't corrected for spin–orbit coupling.", "In our tests on NpO₂ and PuO₂, the gap in r²SCAN+U was 0.9 to 1.4 eV too narrow (against the measured gaps in McCleskey et al., J. Appl. Phys. 113, 013515, 2013).", "With spin–orbit coupling a gap in r²SCAN+U is usually too narrow, unless the bands are inverted, so it needn't be nearer the real one than the gap without.", "r²SCAN+U can choose the wrong magnetic order, or give one to a crystal that really has none."], "caution": "Some of these results are doubtful; see the notes after them.", "values": {"formation_energy_eV_per_atom": -2.198, "energy_above_hull_meV_per_atom": 13, "band_gap_eV": 0.45, "gap_is_direct": true, "least_direct_gap_eV": 0.45, "density_g_per_cm3": 3.37, "volume_Å3_per_atom": 27.74, "magnetic_order": "ferromagnetic", "kind_of_order_is_decided_in_this_method": false, "net_moment_μB_per_formula_unit": 6.0, "band_gap_with_spin_orbit_eV": 0.13, "dimensions_of_bonding": 3, "is_polar": true, "nearest_neighbours_Å": {"Li–Cl": 2.28, "Pu–Cl": 2.82, "K–Cl": 3.11}, "neighbours": {"K1": "8 Cl at 3.11 to 3.70 Å", "K2": "8 Cl at 3.11 to 3.70 Å", "Li": "4 Cl (1 at 2.28, 2 at 2.39 and 1 at 2.52 Å) [LiCl₄, with angles of 99, 101, 113 and 125°]", "Pu": "6 Cl at 2.82 to 2.90 Å [PuCl₆ octahedron, angles 80 to 100°]", "Cl1": "2 Li at 2.39 Å (125° apart), 1 Pu at 2.89 Å and 2 K at 3.32 and 3.70 Å", "Cl2": "2 Pu at 2.88 Å (95° apart) and 3 K (2 at 3.33 and 1 at 3.34 Å)", "Cl3": "1 Li at 2.52 Å, 2 Pu at 2.90 Å and 3 K (1 at 3.48 and 2 at 3.70 Å)", "Cl4": "1 Pu at 2.82 Å and 4 K (2 at 3.15 and 2 at 3.19 Å)", "Cl5": "1 Li at 2.28 Å and 4 K at 3.11 Å"}, "shortest_distances_of_other_pairs_Å": {"Li–Pu": 3.74, "K–Li": 3.89}, "lowest_mixture_of_other_formulas": [{"formula": "K2PuCl5", "space_group": "Pnma", "share_of_atoms": 0.593, "formation_energy_eV_per_atom": -2.403, "structure_is_from": "the Materials Project"}, {"formula": "LiCl", "space_group": "Fm-3m", "share_of_atoms": 0.222, "formation_energy_eV_per_atom": -2.059, "structure_is_from": "the Materials Project"}, {"formula": "KCl", "space_group": "Fm-3m", "share_of_atoms": 0.148, "formation_energy_eV_per_atom": -2.226, "structure_is_from": "the Materials Project"}, {"formula": "Pu", "share_of_atoms": 0.037}], "energy_above_that_mixture_meV_per_atom": 13}, "structure": {"cell": {"a": 4.234, "b": 17.824, "c": 13.231}, "sites": [["K", "4a", 0, 0.1003, 0], ["K", "4a", 0, 0.1278, 0.3448], ["Li", "4a", 0, 0.4572, 0.2547], ["Pu", "4a", 0, 0.1968, 0.6488], ["Cl", "4a", 0, 0.0355, 0.672], ["Cl", "4a", 0, 0.2879, 1.0025], ["Cl", "4a", 0, 0.3196, 0.2974], ["Cl", "4a", 0, 0.354, 0.6698], ["Cl", "4a", 0, 0.4904, 0.9115]], "relaxed_in": "r²SCAN+U (U = 1 eV on Pu)", "before_relaxation": {"source": "a calculated one from the Alexandria database", "space_group": "Cmc2_1", "cell": {"a": 4.185, "b": 18.102, "c": 13.798}, "sites": [["K", "4a", 0, 0.094, 0], ["K", "4a", 0, 0.1267, 0.338], ["Li", "4a", 0, 0.4466, 0.2406], ["Pu", "4a", 0, 0.2031, 0.6359], ["Cl", "4a", 0, 0.045, 0.6546], ["Cl", "4a", 0, 0.2871, 0.996], ["Cl", "4a", 0, 0.3116, 0.2769], ["Cl", "4a", 0, 0.3565, 0.6626], ["Cl", "4a", 0, 0.4971, 0.8908]]}}, "notes_on_the_results": {"notes": ["Through its 4 Cl, Li shares edges with 2 Pu, and corners with 2 Li (Li–Cl–Li 125°). Through its 6 Cl, Pu shares edges with 2 Li and 2 Pu. That count leaves out K.", "The lowest calculated mixture of competing phases rests on the fitted energy of Pu, with which that metal's compounds can be off by 1 eV for each of its atoms. Alloys and other metal-rich compounds of Pu are left out in r²SCAN+U, and one of them might lower the mixture.", "The magnetic order is undecided, since the lowest states are too close to rank with confidence.", "Occupations of the f shells' natural orbitals, out of 1 for each spin, with U = 1 eV on Pu: Pu, majority 1.00 × 2, 0.99 × 2, 0.98, 0.95, 0.03 and minority 0.02, 0.01 × 5, 0.00. These 5f orbitals are found without spin–orbit coupling, which would mix them, so the real states are combinations of them.", "The electrons with a U may settle in several states, and this is the lowest that a search found in this cell.", "The band gap is direct, at the zone-boundary point k = (0, 1, 0). Both edges of the gap belong to the majority spin. The valence bands are as high at Γ, to within 0.01 eV. Here k is in the reciprocal axes of the conventional cell."]}, "run_times": {"relaxation_and_ground_state": ["The learned potential PET-OMat, first guess at the structure, which DFT may not use (18 atoms): 17 s on 4 vCPUs (AMD EPYC).", "r²SCAN+U single point, 4 runs (18 atoms, spin-polarised): from 78 s (12 k-points, light settings) to 5.9 min (20 k-points) on 4 vCPUs (Intel Xeon), summing to 12 min.", "r²SCAN+U single point, 13 runs (spin-polarised): from 58 s (36 atoms, 40 k-points, light settings) to 6.5 min (72 atoms, 24 k-points, light settings) on 16 vCPUs (Intel Xeon), summing to 30 min.", "r²SCAN+U search for the lowest filling of the orbitals, 2 runs (18 atoms, 10 k-points, spin-polarised, light settings): 2.2 to 2.8 min each on 4 vCPUs (Intel Xeon).", "r²SCAN+U relaxation (18 atoms, 81 k-points, spin-polarised, 10 steps): 12 min on 16 vCPUs (Intel Xeon).", "r²SCAN+U single point with band energies, 3 runs (18 atoms, spin-polarised): from 64 s (24 k-points, bands at 10 k-points) to 3.5 min (96 k-points, bands at 69 k-points) on 16 vCPUs (Intel Xeon), summing to 6.8 min.", "r²SCAN+U+SOC single point with band energies, 2 runs (18 atoms, 24 k-points): 4.9 min (bands at 10 k-points) and 14 min (with a search for the band edges over many further k-points) on 16 vCPUs (Intel Xeon).", "Together these used 19 vCPU-hours."]}}